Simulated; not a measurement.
{"material": "amorphous Tm₂Zr₂O₇ on 4H-SiC", "family": "amorphous insulators on GaN and silicon carbide", "design": {"channel": "4H-SiC", "host": "Zr", "guest": "Tm", "share": 0.5, "nitrogen": 0}, "what": "one periodic stack of amorphous Tm₂Zr₂O₇ and 4H-SiC(0001), with two interfaces", "formula": "Tm16Zr16C120H24O68Si120", "method": "Quenched from the melt with the learned potential PET-MAD, and partly relaxed in r²SCAN (our DFT code) with the channel's inner planes held. The barriers use this stack's line-up, HSE06 edges for the channel, and dielectric-dependent PBE0 edges for the vibrating glass. The channel is two mirrored halves, whose backs are capped with hydrogen and face each other across a gap.", "check_against_measurements": {"summary": "Barriers for holes were compared with 18 photoemission values from three groups, mostly of simple oxides on GaN. A change of insulator within one group's values was 0.63 eV off, against 1.03 eV for predicting no change, but among the metal oxides alone it was hardly better than predicting no change. Barriers for electrons failed the same check (1.6 eV off, no better than no change), and oxynitrides, the interface's own dipole and the other properties are unchecked.", "properties": {"barrier for holes": {"bar": "missed, with an error in a change of 0.63 eV, where 0.5 was allowed and predicting no change gives 1.03", "least_change_taken_as_resolved": "0.65 eV"}}, "failed": {"barrier for electrons": "an error in a change of 1.63 eV, against a bar of 0.50 and 1.60 for predicting no change"}}, "known_limit": "Against 12 measured cases on GaN and SiC, ten of this method's conduction edges were within about 0.8 eV, as often high as low. MgO's was about 3 eV too low, and that of an oxide of Al and Ti 1.5 eV too high. So a change in the barrier for electrons between insulators was no better than predicting none. Where our DFT code holds a lanthanide's 4f shell in the core, it uses pslibrary's PAW files with an added f projector. That projector was set by agreement with VASP, so a repeat in VASP isn't wholly independent.", "caveats": ["The learned potential treated Tm as Lu. DFT has Tm with its 4f shell in the core, so the edges leave out any 4f levels.", "By our own rule, a cell is partly crystallised if its cations' strongest Bragg peak is over half a perfect crystal's. Glassy ones have 0.15 to 0.4 of it, and some lie between.", "The hybrid's gaps of these glasses can miss those of real films by about 2 eV either way. Silica's is 9.9 eV against a measured 8.9 (Afanas'ev and Stesmans, 2000), and MgO's barriers on GaN are 2.3 eV for holes and 0.1 for electrons, against a measured 1.2 and 2.8 (Supardan and colleagues, 2019)."], "quench_ps": 13.8, "partly_crystallised": false, "strongest_bragg_peak_of_the_cations": 0.253, "barriers_ev": {"electrons": 0.584, "holes": 2.114}, "r2scan_gap_at_one_k_point_ev": 2.605, "largest_force_left_ev_angstrom": 0.077, "structure_from_learned_potential": {"lattice_angstrom": [[9.228, 5.328, 0.0], [-9.228, 5.328, 0.0], [0.0, 0.0, 44.076]], "sites_fractional": [["Si", 0.9964, 0.5, 0.6212], ["Si", 0.1658, 0.8298, 0.6226], ["Si", 0.9996, 0.0028, 0.622], ["Si", 0.167, 0.3339, 0.622], ["Si", 0.334, 0.6654, 0.6228], ["Si", 0.3318, 0.1646, 0.6208], ["Si", 0.5, 0.4988, 0.6219], ["Si", 0.6672, 0.8348, 0.6203], ["Si", 0.5043, 0.0029, 0.6212], ["Si", 0.6658, 0.3337, 0.6202], ["Si", 0.8347, 0.6694, 0.6223], ["Si", 0.8385, 0.1708, 0.6209], ["C", 0.1675, 0.6659, 0.6077], ["C", 0.3338, 0.9986, 0.6081], ["C", 0.1668, 0.1671, 0.6075], ["C", 0.3344, 0.4999, 0.608], ["C", 0.4992, 0.8338, 0.6077], ["C", 0.4982, 0.3319, 0.6072], ["C", 0.6666, 0.6661, 0.6076], ["C", 0.8342, 0.002, 0.6069], ["C", 0.6695, 0.1685, 0.607], ["C", 0.8308, 0.5018, 0.6071], ["C", 0.0014, 0.8352, 0.6083], ["C", 0.0028, 0.3357, 0.6071], ["Si", 0.167, 0.6666, 0.5649], ["Si", 0.3331, 0.9994, 0.5648], ["Si", 0.1665, 0.1667, 0.5646], ["Si", 0.3333, 0.5, 0.5649], ["Si", 0.4994, 0.8332, 0.5647], ["Si", 0.4995, 0.3332, 0.5643], ["Si", 0.6666, 0.6662, 0.5646], ["Si", 0.8336, 0.0005, 0.5643], ["Si", 0.6673, 0.1669, 0.5643], ["Si", 0.8329, 0.5007, 0.5644], ["Si", 0.0002, 0.8335, 0.565], ["Si", 0.0008, 0.3338, 0.5645], ["C", 0.1667, 0.5, 0.5505], ["C", 0.3333, 0.8333, 0.5505], ["C", 0.1667, 1.0, 0.5505], ["C", 0.3333, 0.3333, 0.5505], ["C", 0.5, 0.6667, 0.5505], ["C", 0.5, 0.1667, 0.5505], ["C", 0.6667, 0.5, 0.5505], ["C", 0.8333, 0.8333, 0.5505], ["C", 0.6667, 1.0, 0.5505], ["C", 0.8333, 0.3333, 0.5505], ["C", 0.0, 0.6667, 0.5505], ["C", 0.0, 0.1667, 0.5505], ["Si", 0.1667, 0.5, 0.5075], ["Si", 0.3333, 0.8333, 0.5075], ["Si", 0.1667, 1.0, 0.5075], ["Si", 0.3333, 0.3333, 0.5075], ["Si", 0.5, 0.6667, 0.5075], ["Si", 0.5, 0.1667, 0.5075], ["Si", 0.6667, 0.5, 0.5075], ["Si", 0.8333, 0.8333, 0.5075], ["Si", 0.6667, 1.0, 0.5075], ["Si", 0.8333, 0.3333, 0.5075], ["Si", 0.0, 0.6667, 0.5075], ["Si", 0.0, 0.1667, 0.5075], ["C", 0.1667, 0.6667, 0.4932], ["C", 0.3333, 0.0, 0.4932], ["C", 0.1667, 0.1667, 0.4932], ["C", 0.3333, 0.5, 0.4932], ["C", 0.5, 0.8333, 0.4932], ["C", 0.5, 0.3333, 0.4932], ["C", 0.6667, 0.6667, 0.4932], ["C", 0.8333, 0.0, 0.4932], ["C", 0.6667, 0.1667, 0.4932], ["C", 0.8333, 0.5, 0.4932], ["C", 0.0, 0.8333, 0.4932], ["C", 0.0, 0.3333, 0.4932], ["Si", 0.1667, 0.6667, 0.4504], ["Si", 0.3333, 0.0, 0.4504], ["Si", 0.1667, 0.1667, 0.4504], ["Si", 0.3333, 0.5, 0.4504], ["Si", 0.5, 0.8333, 0.4504], ["Si", 0.5, 0.3333, 0.4504], ["Si", 0.6667, 0.6667, 0.4504], ["Si", 0.8333, 0.0, 0.4504], ["Si", 0.6667, 0.1667, 0.4504], ["Si", 0.8333, 0.5, 0.4504], ["Si", 0.0, 0.8333, 0.4504], ["Si", 0.0, 0.3333, 0.4504], ["C", 1.0, 0.5, 0.4362], ["C", 0.1667, 0.8333, 0.4362], ["C", 0.0, 0.0, 0.4362], ["C", 0.1667, 0.3333, 0.4362], ["C", 0.3333, 0.6667, 0.4362], ["C", 0.3333, 0.1667, 0.4362], ["C", 0.5, 0.5, 0.4362], ["C", 0.6667, 0.8333, 0.4362], ["C", 0.5, 1.0, 0.4362], ["C", 0.6667, 0.3333, 0.4362], ["C", 0.8333, 0.6667, 0.4362], ["C", 0.8333, 0.1667, 0.4362], ["Si", 1.0, 0.5, 0.3932], ["Si", 0.1667, 0.8333, 0.3932], ["Si", 0.0, 0.0, 0.3932], ["Si", 0.1667, 0.3333, 0.3932], ["Si", 0.3333, 0.6667, 0.3932], ["Si", 0.3333, 0.1667, 0.3932], ["Si", 0.5, 0.5, 0.3932], ["Si", 0.6667, 0.8333, 0.3932], ["Si", 0.5, 1.0, 0.3932], ["Si", 0.6667, 0.3333, 0.3932], ["Si", 0.8333, 0.6667, 0.3932], ["Si", 0.8333, 0.1667, 0.3932], ["C", 0.1667, 0.6667, 0.3789], ["C", 0.3333, 0.0, 0.3789], ["C", 0.1667, 0.1667, 0.3789], ["C", 0.3333, 0.5, 0.3789], ["C", 0.5, 0.8333, 0.3789], ["C", 0.5, 0.3333, 0.3789], ["C", 0.6667, 0.6667, 0.3789], ["C", 0.8333, 0.0, 0.3789], ["C", 0.6667, 0.1667, 0.3789], ["C", 0.8333, 0.5, 0.3789], ["C", 0.0, 0.8333, 0.3789], ["C", 0.0, 0.3333, 0.3789], ["H", 0.1667, 0.6667, 0.3547], ["H", 0.3333, 0.0, 0.3547], ["H", 0.1667, 0.1667, 0.3547], ["H", 0.3333, 0.5, 0.3547], ["H", 0.5, 0.8333, 0.3547], ["H", 0.5, 0.3333, 0.3547], ["H", 0.6667, 0.6667, 0.3547], ["H", 0.8333, 0.0, 0.3547], ["H", 0.6667, 0.1667, 0.3547], ["H", 0.8333, 0.5, 0.3547], ["H", 0.0, 0.8333, 0.3547], ["H", 0.0, 0.3333, 0.3547], ["Si", 0.0025, 0.5066, 0.9987], ["Si", 0.174, 0.8386, 0.9996], ["Si", 0.003, 0.0109, 0.9996], ["Si", 0.166, 0.3419, 0.0008], ["Si", 0.3397, 0.6745, 0.9985], ["Si", 0.3304, 0.1764, 0.0], ["Si", 0.5008, 0.5065, 0.9998], ["Si", 0.6688, 0.8401, 0.0004], ["Si", 0.5015, 0.008, 0.0013], ["Si", 0.6615, 0.3359, 0.9996], ["Si", 0.8321, 0.6713, 0.9999], ["Si", 0.8306, 0.1685, 0.0001], ["C", 0.1699, 0.6708, 0.0135], ["C", 0.334, 0.0079, 0.0139], ["C", 0.1659, 0.1741, 0.015], ["C", 0.335, 0.5067, 0.014], ["C", 0.5025, 0.8402, 0.0143], ["C", 0.4984, 0.3388, 0.0142], ["C", 0.6677, 0.6725, 0.0144], ["C", 0.8348, 0.0042, 0.0143], ["C", 0.6666, 0.1722, 0.015], ["C", 0.8333, 0.5042, 0.013], ["C", 0.0034, 0.8392, 0.0124], ["C", 0.9975, 0.3382, 0.0139], ["Si", 0.1672, 0.667, 0.0567], ["Si", 0.3333, 0.0014, 0.0571], ["Si", 0.1665, 0.1679, 0.0574], ["Si", 0.3337, 0.5013, 0.0569], ["Si", 0.5004, 0.8342, 0.0571], ["Si", 0.4996, 0.3342, 0.0571], ["Si", 0.6668, 0.6676, 0.0572], ["Si", 0.8337, 0.0007, 0.0572], ["Si", 0.6668, 0.1677, 0.0574], ["Si", 0.8334, 0.5005, 0.0566], ["Si", 0.0007, 0.8343, 0.0565], ["Si", 0.9993, 0.3343, 0.0569], ["C", 0.1667, 0.5, 0.0713], ["C", 0.3333, 0.8333, 0.0713], ["C", 0.1667, 1.0, 0.0713], ["C", 0.3333, 0.3333, 0.0713], ["C", 0.5, 0.6667, 0.0713], ["C", 0.5, 0.1667, 0.0713], ["C", 0.6667, 0.5, 0.0713], ["C", 0.8333, 0.8333, 0.0713], ["C", 0.6667, 1.0, 0.0713], ["C", 0.8333, 0.3333, 0.0713], ["C", 0.0, 0.6667, 0.0713], ["C", 0.0, 0.1667, 0.0713], ["Si", 0.1667, 0.5, 0.1143], ["Si", 0.3333, 0.8333, 0.1143], ["Si", 0.1667, 1.0, 0.1143], ["Si", 0.3333, 0.3333, 0.1143], ["Si", 0.5, 0.6667, 0.1143], ["Si", 0.5, 0.1667, 0.1143], ["Si", 0.6667, 0.5, 0.1143], ["Si", 0.8333, 0.8333, 0.1143], ["Si", 0.6667, 1.0, 0.1143], ["Si", 0.8333, 0.3333, 0.1143], ["Si", 0.0, 0.6667, 0.1143], ["Si", 0.0, 0.1667, 0.1143], ["C", 0.1667, 0.6667, 0.1286], ["C", 0.3333, 0.0, 0.1286], ["C", 0.1667, 0.1667, 0.1286], ["C", 0.3333, 0.5, 0.1286], ["C", 0.5, 0.8333, 0.1286], ["C", 0.5, 0.3333, 0.1286], ["C", 0.6667, 0.6667, 0.1286], ["C", 0.8333, 0.0, 0.1286], ["C", 0.6667, 0.1667, 0.1286], ["C", 0.8333, 0.5, 0.1286], ["C", 0.0, 0.8333, 0.1286], ["C", 0.0, 0.3333, 0.1286], ["Si", 0.1667, 0.6667, 0.1714], ["Si", 0.3333, 0.0, 0.1714], ["Si", 0.1667, 0.1667, 0.1714], ["Si", 0.3333, 0.5, 0.1714], ["Si", 0.5, 0.8333, 0.1714], ["Si", 0.5, 0.3333, 0.1714], ["Si", 0.6667, 0.6667, 0.1714], ["Si", 0.8333, 0.0, 0.1714], ["Si", 0.6667, 0.1667, 0.1714], ["Si", 0.8333, 0.5, 0.1714], ["Si", 0.0, 0.8333, 0.1714], ["Si", 0.0, 0.3333, 0.1714], ["C", 1.0, 0.5, 0.1855], ["C", 0.1667, 0.8333, 0.1855], ["C", 0.0, 0.0, 0.1855], ["C", 0.1667, 0.3333, 0.1855], ["C", 0.3333, 0.6667, 0.1855], ["C", 0.3333, 0.1667, 0.1855], ["C", 0.5, 0.5, 0.1855], ["C", 0.6667, 0.8333, 0.1855], ["C", 0.5, 1.0, 0.1855], ["C", 0.6667, 0.3333, 0.1855], ["C", 0.8333, 0.6667, 0.1855], ["C", 0.8333, 0.1667, 0.1855], ["Si", 1.0, 0.5, 0.2285], ["Si", 0.1667, 0.8333, 0.2285], ["Si", 0.0, 0.0, 0.2285], ["Si", 0.1667, 0.3333, 0.2285], ["Si", 0.3333, 0.6667, 0.2285], ["Si", 0.3333, 0.1667, 0.2285], ["Si", 0.5, 0.5, 0.2285], ["Si", 0.6667, 0.8333, 0.2285], ["Si", 0.5, 1.0, 0.2285], ["Si", 0.6667, 0.3333, 0.2285], ["Si", 0.8333, 0.6667, 0.2285], ["Si", 0.8333, 0.1667, 0.2285], ["C", 0.1667, 0.6667, 0.2428], ["C", 0.3333, 0.0, 0.2428], ["C", 0.1667, 0.1667, 0.2428], ["C", 0.3333, 0.5, 0.2428], ["C", 0.5, 0.8333, 0.2428], ["C", 0.5, 0.3333, 0.2428], ["C", 0.6667, 0.6667, 0.2428], ["C", 0.8333, 0.0, 0.2428], ["C", 0.6667, 0.1667, 0.2428], ["C", 0.8333, 0.5, 0.2428], ["C", 0.0, 0.8333, 0.2428], ["C", 0.0, 0.3333, 0.2428], ["H", 0.1667, 0.6667, 0.2671], ["H", 0.3333, 0.0, 0.2671], ["H", 0.1667, 0.1667, 0.2671], ["H", 0.3333, 0.5, 0.2671], ["H", 0.5, 0.8333, 0.2671], ["H", 0.5, 0.3333, 0.2671], ["H", 0.6667, 0.6667, 0.2671], ["H", 0.8333, 0.0, 0.2671], ["H", 0.6667, 0.1667, 0.2671], ["H", 0.8333, 0.5, 0.2671], ["H", 0.0, 0.8333, 0.2671], ["H", 0.0, 0.3333, 0.2671], ["Zr", 0.6479, 0.0042, 0.7501], ["O", 0.1895, 0.8397, 0.962], ["Tm", 0.1966, 0.6631, 0.9297], ["O", 0.5869, 0.7802, 0.9047], ["O", 0.9818, 0.5009, 0.6571], ["O", 0.8546, 0.7986, 0.9057], ["Tm", 0.1122, 0.0565, 0.7544], ["O", 0.0484, 0.3211, 0.8454], ["O", 0.7901, 0.0124, 0.8623], ["O", 0.3892, 0.8931, 0.9097], ["O", 0.6601, 0.6798, 0.706], ["O", 0.1665, 0.0417, 0.9113], ["O", 0.6687, 0.843, 0.9624], ["O", 0.461, 0.5742, 0.8544], ["O", 0.6483, 0.5257, 0.9035], ["Zr", 0.6931, 0.1884, 0.6859], ["O", 0.7607, 0.2302, 0.8349], ["O", 0.5473, 0.0953, 0.719], ["O", 0.7028, 0.1268, 0.909], ["O", 0.3269, 0.1589, 0.659], ["Zr", 0.941, 0.7803, 0.8127], ["O", 0.514, 0.5236, 0.963], ["O", 0.185, 0.2283, 0.7188], ["O", 0.0146, 0.0266, 0.9623], ["O", 0.4883, 0.3434, 0.7141], ["Zr", 0.2474, 0.4479, 0.8667], ["O", 0.0632, 0.6371, 0.7343], ["Tm", 0.9227, 0.2018, 0.8023], ["O", 0.7094, 0.0202, 0.7946], ["O", 0.6296, 0.2686, 0.7885], ["Tm", 0.2671, 0.8383, 0.867], ["O", 0.8849, 0.414, 0.894], ["O", 0.7929, 0.7831, 0.8432], ["O", 0.095, 0.9296, 0.8469], ["O", 0.6499, 0.328, 0.9628], ["O", 0.8262, 0.6807, 0.9621], ["Zr", 0.5612, 0.0637, 0.8166], ["Zr", 0.6568, 0.6657, 0.934], ["Zr", 0.2363, 0.1128, 0.8208], ["O", 0.5347, 0.8035, 0.7435], ["O", 0.0353, 0.0791, 0.8005], ["O", 0.9668, 0.6339, 0.8365], ["O", 0.9885, 0.0078, 0.659], ["O", 0.3132, 0.1951, 0.78], ["O", 0.6695, 0.8356, 0.6571], ["O", 0.3052, 0.286, 0.8467], ["O", 0.8479, 0.1855, 0.6582], ["O", 0.8119, 0.6054, 0.7873], ["Tm", 0.3832, 0.0802, 0.9304], ["O", 0.9436, 0.9668, 0.7214], ["O", 0.1693, 0.8237, 0.6598], ["Zr", 0.6117, 0.7917, 0.8583], ["O", 0.9509, 0.4144, 0.7886], ["O", 0.2345, 0.6173, 0.8816], ["Tm", 0.5155, 0.7796, 0.6958], ["O", 0.4968, 0.4822, 0.6594], ["Zr", 0.1649, 0.2187, 0.9316], ["Tm", 0.9822, 0.1817, 0.7002], ["O", 0.3383, 0.6611, 0.6599], ["Tm", 0.1437, 0.6171, 0.6885], ["Zr", 0.591, 0.9442, 0.9314], ["Tm", 0.0213, 0.8511, 0.9381], ["Zr", 0.7914, 0.4397, 0.8116], ["Tm", 0.4765, 0.2047, 0.7523], ["O", 0.3138, 0.3818, 0.9031], ["Tm", 0.2486, 0.8283, 0.7542], ["O", 0.3535, 0.6884, 0.9618], ["O", 0.4876, 0.8728, 0.8432], ["Tm", 0.3337, 0.9838, 0.6882], ["O", 0.8148, 0.1568, 0.9634], ["O", 0.6776, 0.4444, 0.8484], ["O", 0.1123, 0.8807, 0.7832], ["O", 0.006, 0.5103, 0.9608], ["O", 0.5019, 0.0141, 0.9637], ["O", 0.0112, 0.1883, 0.9007], ["Zr", 0.3268, 0.313, 0.6863], ["O", 0.659, 0.3272, 0.6577], ["Zr", 0.9406, 0.422, 0.7425], ["Zr", 0.8294, 0.8472, 0.6872], ["O", 0.8807, 0.195, 0.7479], ["Tm", 0.8632, 0.6019, 0.8806], ["Zr", 0.4987, 0.3792, 0.874], ["Zr", 0.8635, 0.2262, 0.8745], ["O", 0.8337, 0.679, 0.66], ["O", 0.1711, 0.3256, 0.6594], ["O", 0.0649, 0.4083, 0.7106], ["O", 0.3285, 0.804, 0.7091], ["O", 0.265, 0.011, 0.7311], ["O", 0.1615, 0.3456, 0.9639], ["Tm", 0.6803, 0.4989, 0.6913], ["O", 0.724, 0.007, 0.703], ["O", 0.5178, 0.0189, 0.6589], ["O", 0.0802, 0.742, 0.9017], ["O", 0.4789, 0.2129, 0.8941], ["Tm", 0.814, 0.3269, 0.9388], ["O", 0.3739, 0.0406, 0.8346], ["Tm", 0.964, 0.9775, 0.8764], ["O", 0.7706, 0.3732, 0.714], ["O", 0.461, 0.993, 0.7745], ["O", 0.3185, 0.1856, 0.9628]]}, "structure_after_r2scan": {"lattice_angstrom": [[9.228, 5.328, 0.0], [-9.228, 5.328, 0.0], [0.0, 0.0, 44.076]], "sites_fractional": [["Si", 0.9953, 0.4968, 0.6215], ["Si", 0.1639, 0.8262, 0.623], ["Si", 0.998, 0.9993, 0.6225], ["Si", 0.1666, 0.3303, 0.6225], ["Si", 0.332, 0.6608, 0.623], ["Si", 0.3309, 0.1618, 0.6209], ["Si", 0.4998, 0.4964, 0.622], ["Si", 0.6658, 0.8312, 0.6206], ["Si", 0.5034, 0.9994, 0.6215], ["Si", 0.6647, 0.3309, 0.6201], ["Si", 0.8336, 0.6669, 0.6224], ["Si", 0.8381, 0.1671, 0.6212], ["C", 0.1661, 0.6628, 0.6079], ["C", 0.333, 0.9959, 0.6085], ["C", 0.1654, 0.1638, 0.6078], ["C", 0.3335, 0.4967, 0.6082], ["C", 0.4979, 0.8304, 0.608], ["C", 0.4974, 0.3294, 0.6072], ["C", 0.6658, 0.6637, 0.6077], ["C", 0.8329, 0.9988, 0.6072], ["C", 0.6691, 0.1657, 0.6074], ["C", 0.8302, 0.4994, 0.6072], ["C", 0.0004, 0.8327, 0.6085], ["C", 0.0022, 0.3327, 0.6075], ["Si", 0.1668, 0.666, 0.5651], ["Si", 0.333, 0.9989, 0.565], ["Si", 0.1661, 0.1661, 0.5648], ["Si", 0.3331, 0.4993, 0.565], ["Si", 0.4991, 0.8326, 0.5649], ["Si", 0.4993, 0.3328, 0.5644], ["Si", 0.6664, 0.6657, 0.5648], ["Si", 0.8335, 1.0, 0.5646], ["Si", 0.6673, 0.1663, 0.5645], ["Si", 0.8327, 0.5004, 0.5646], ["Si", 0.0, 0.8332, 0.5652], ["Si", 0.0009, 0.3333, 0.5648], ["C", 0.1667, 0.5, 0.5505], ["C", 0.3333, 0.8333, 0.5505], ["C", 0.1667, 1.0, 0.5505], ["C", 0.3333, 0.3333, 0.5505], ["C", 0.5, 0.6667, 0.5505], ["C", 0.5, 0.1667, 0.5505], ["C", 0.6667, 0.5, 0.5505], ["C", 0.8333, 0.8333, 0.5505], ["C", 0.6667, 1.0, 0.5505], ["C", 0.8333, 0.3333, 0.5505], ["C", 0.0, 0.6667, 0.5505], ["C", 0.0, 0.1667, 0.5505], ["Si", 0.1667, 0.5, 0.5075], ["Si", 0.3333, 0.8333, 0.5075], ["Si", 0.1667, 1.0, 0.5075], ["Si", 0.3333, 0.3333, 0.5075], ["Si", 0.5, 0.6667, 0.5075], ["Si", 0.5, 0.1667, 0.5075], ["Si", 0.6667, 0.5, 0.5075], ["Si", 0.8333, 0.8333, 0.5075], ["Si", 0.6667, 1.0, 0.5075], ["Si", 0.8333, 0.3333, 0.5075], ["Si", 0.0, 0.6667, 0.5075], ["Si", 0.0, 0.1667, 0.5075], ["C", 0.1667, 0.6667, 0.4932], ["C", 0.3333, 0.0, 0.4932], ["C", 0.1667, 0.1667, 0.4932], ["C", 0.3333, 0.5, 0.4932], ["C", 0.5, 0.8333, 0.4932], ["C", 0.5, 0.3333, 0.4932], ["C", 0.6667, 0.6667, 0.4932], ["C", 0.8333, 0.0, 0.4932], ["C", 0.6667, 0.1667, 0.4932], ["C", 0.8333, 0.5, 0.4932], ["C", 0.0, 0.8333, 0.4932], ["C", 0.0, 0.3333, 0.4932], ["Si", 0.1667, 0.6667, 0.4504], ["Si", 0.3333, 0.0, 0.4504], ["Si", 0.1667, 0.1667, 0.4504], ["Si", 0.3333, 0.5, 0.4504], ["Si", 0.5, 0.8333, 0.4504], ["Si", 0.5, 0.3333, 0.4504], ["Si", 0.6667, 0.6667, 0.4504], ["Si", 0.8333, 0.0, 0.4504], ["Si", 0.6667, 0.1667, 0.4504], ["Si", 0.8333, 0.5, 0.4504], ["Si", 0.0, 0.8333, 0.4504], ["Si", 0.0, 0.3333, 0.4504], ["C", 1.0, 0.5, 0.4362], ["C", 0.1667, 0.8333, 0.4362], ["C", 0.0, 0.0, 0.4362], ["C", 0.1667, 0.3333, 0.4362], ["C", 0.3333, 0.6667, 0.4362], ["C", 0.3333, 0.1667, 0.4362], ["C", 0.5, 0.5, 0.4362], ["C", 0.6667, 0.8333, 0.4362], ["C", 0.5, 1.0, 0.4362], ["C", 0.6667, 0.3333, 0.4362], ["C", 0.8333, 0.6667, 0.4362], ["C", 0.8333, 0.1667, 0.4362], ["Si", 1.0, 0.5, 0.3932], ["Si", 0.1667, 0.8333, 0.3932], ["Si", 0.0, 0.0, 0.3932], ["Si", 0.1667, 0.3333, 0.3932], ["Si", 0.3333, 0.6667, 0.3932], ["Si", 0.3333, 0.1667, 0.3932], ["Si", 0.5, 0.5, 0.3932], ["Si", 0.6667, 0.8333, 0.3932], ["Si", 0.5, 1.0, 0.3932], ["Si", 0.6667, 0.3333, 0.3932], ["Si", 0.8333, 0.6667, 0.3932], ["Si", 0.8333, 0.1667, 0.3932], ["C", 0.1667, 0.6667, 0.3789], ["C", 0.3333, 0.0, 0.3789], ["C", 0.1667, 0.1667, 0.3789], ["C", 0.3333, 0.5, 0.3789], ["C", 0.5, 0.8333, 0.3789], ["C", 0.5, 0.3333, 0.3789], ["C", 0.6667, 0.6667, 0.3789], ["C", 0.8333, 0.0, 0.3789], ["C", 0.6667, 0.1667, 0.3789], ["C", 0.8333, 0.5, 0.3789], ["C", 0.0, 0.8333, 0.3789], ["C", 0.0, 0.3333, 0.3789], ["H", 0.1667, 0.6667, 0.3547], ["H", 0.3333, 0.0, 0.3547], ["H", 0.1667, 0.1667, 0.3547], ["H", 0.3333, 0.5, 0.3547], ["H", 0.5, 0.8333, 0.3547], ["H", 0.5, 0.3333, 0.3547], ["H", 0.6667, 0.6667, 0.3547], ["H", 0.8333, 0.0, 0.3547], ["H", 0.6667, 0.1667, 0.3547], ["H", 0.8333, 0.5, 0.3547], ["H", 0.0, 0.8333, 0.3547], ["H", 0.0, 0.3333, 0.3547], ["Si", 0.9981, 0.4994, 0.9986], ["Si", 0.173, 0.8339, 0.9995], ["Si", 0.0016, 0.005, 0.9999], ["Si", 0.1658, 0.3383, 0.0005], ["Si", 0.3391, 0.6716, 0.9986], ["Si", 0.3305, 0.1712, 0.9999], ["Si", 0.4989, 0.5012, 0.0003], ["Si", 0.6676, 0.8352, 1.0], ["Si", 0.503, 0.0051, 0.0005], ["Si", 0.6621, 0.334, 0.0002], ["Si", 0.83, 0.6661, 0.0007], ["Si", 0.8338, 0.1675, 0.0004], ["C", 0.1679, 0.6659, 0.0131], ["C", 0.3345, 0.0038, 0.0136], ["C", 0.1657, 0.1704, 0.0147], ["C", 0.3342, 0.5037, 0.0139], ["C", 0.5023, 0.8374, 0.014], ["C", 0.4972, 0.3346, 0.0145], ["C", 0.666, 0.6685, 0.0146], ["C", 0.8337, 0.0001, 0.0141], ["C", 0.6672, 0.1694, 0.0147], ["C", 0.8327, 0.5011, 0.0137], ["C", 0.0023, 0.8347, 0.0126], ["C", 0.9992, 0.3359, 0.0144], ["Si", 0.1667, 0.6659, 0.0565], ["Si", 0.3336, 0.0008, 0.0568], ["Si", 0.1664, 0.1674, 0.0572], ["Si", 0.3334, 0.5007, 0.0568], ["Si", 0.5005, 0.8339, 0.0569], ["Si", 0.4991, 0.3333, 0.0571], ["Si", 0.6664, 0.6669, 0.0572], ["Si", 0.8333, 0.9998, 0.057], ["Si", 0.6667, 0.167, 0.0571], ["Si", 0.8334, 0.4999, 0.0568], ["Si", 0.0006, 0.8335, 0.0566], ["Si", 0.9998, 0.334, 0.057], ["C", 0.1667, 0.5, 0.0713], ["C", 0.3333, 0.8333, 0.0713], ["C", 0.1667, 1.0, 0.0713], ["C", 0.3333, 0.3333, 0.0713], ["C", 0.5, 0.6667, 0.0713], ["C", 0.5, 0.1667, 0.0713], ["C", 0.6667, 0.5, 0.0713], ["C", 0.8333, 0.8333, 0.0713], ["C", 0.6667, 1.0, 0.0713], ["C", 0.8333, 0.3333, 0.0713], ["C", 0.0, 0.6667, 0.0713], ["C", 0.0, 0.1667, 0.0713], ["Si", 0.1667, 0.5, 0.1143], ["Si", 0.3333, 0.8333, 0.1143], ["Si", 0.1667, 1.0, 0.1143], ["Si", 0.3333, 0.3333, 0.1143], ["Si", 0.5, 0.6667, 0.1143], ["Si", 0.5, 0.1667, 0.1143], ["Si", 0.6667, 0.5, 0.1143], ["Si", 0.8333, 0.8333, 0.1143], ["Si", 0.6667, 1.0, 0.1143], ["Si", 0.8333, 0.3333, 0.1143], ["Si", 0.0, 0.6667, 0.1143], ["Si", 0.0, 0.1667, 0.1143], ["C", 0.1667, 0.6667, 0.1286], ["C", 0.3333, 0.0, 0.1286], ["C", 0.1667, 0.1667, 0.1286], ["C", 0.3333, 0.5, 0.1286], ["C", 0.5, 0.8333, 0.1286], ["C", 0.5, 0.3333, 0.1286], ["C", 0.6667, 0.6667, 0.1286], ["C", 0.8333, 0.0, 0.1286], ["C", 0.6667, 0.1667, 0.1286], ["C", 0.8333, 0.5, 0.1286], ["C", 0.0, 0.8333, 0.1286], ["C", 0.0, 0.3333, 0.1286], ["Si", 0.1667, 0.6667, 0.1714], ["Si", 0.3333, 0.0, 0.1714], ["Si", 0.1667, 0.1667, 0.1714], ["Si", 0.3333, 0.5, 0.1714], ["Si", 0.5, 0.8333, 0.1714], ["Si", 0.5, 0.3333, 0.1714], ["Si", 0.6667, 0.6667, 0.1714], ["Si", 0.8333, 0.0, 0.1714], ["Si", 0.6667, 0.1667, 0.1714], ["Si", 0.8333, 0.5, 0.1714], ["Si", 0.0, 0.8333, 0.1714], ["Si", 0.0, 0.3333, 0.1714], ["C", 1.0, 0.5, 0.1855], ["C", 0.1667, 0.8333, 0.1855], ["C", 0.0, 0.0, 0.1855], ["C", 0.1667, 0.3333, 0.1855], ["C", 0.3333, 0.6667, 0.1855], ["C", 0.3333, 0.1667, 0.1855], ["C", 0.5, 0.5, 0.1855], ["C", 0.6667, 0.8333, 0.1855], ["C", 0.5, 1.0, 0.1855], ["C", 0.6667, 0.3333, 0.1855], ["C", 0.8333, 0.6667, 0.1855], ["C", 0.8333, 0.1667, 0.1855], ["Si", 1.0, 0.5, 0.2285], ["Si", 0.1667, 0.8333, 0.2285], ["Si", 0.0, 0.0, 0.2285], ["Si", 0.1667, 0.3333, 0.2285], ["Si", 0.3333, 0.6667, 0.2285], ["Si", 0.3333, 0.1667, 0.2285], ["Si", 0.5, 0.5, 0.2285], ["Si", 0.6667, 0.8333, 0.2285], ["Si", 0.5, 1.0, 0.2285], ["Si", 0.6667, 0.3333, 0.2285], ["Si", 0.8333, 0.6667, 0.2285], ["Si", 0.8333, 0.1667, 0.2285], ["C", 0.1667, 0.6667, 0.2428], ["C", 0.3333, 0.0, 0.2428], ["C", 0.1667, 0.1667, 0.2428], ["C", 0.3333, 0.5, 0.2428], ["C", 0.5, 0.8333, 0.2428], ["C", 0.5, 0.3333, 0.2428], ["C", 0.6667, 0.6667, 0.2428], ["C", 0.8333, 0.0, 0.2428], ["C", 0.6667, 0.1667, 0.2428], ["C", 0.8333, 0.5, 0.2428], ["C", 0.0, 0.8333, 0.2428], ["C", 0.0, 0.3333, 0.2428], ["H", 0.1667, 0.6667, 0.2671], ["H", 0.3333, 0.0, 0.2671], ["H", 0.1667, 0.1667, 0.2671], ["H", 0.3333, 0.5, 0.2671], ["H", 0.5, 0.8333, 0.2671], ["H", 0.5, 0.3333, 0.2671], ["H", 0.6667, 0.6667, 0.2671], ["H", 0.8333, 0.0, 0.2671], ["H", 0.6667, 0.1667, 0.2671], ["H", 0.8333, 0.5, 0.2671], ["H", 0.0, 0.8333, 0.2671], ["H", 0.0, 0.3333, 0.2671], ["Zr", 0.6625, 0.9987, 0.7506], ["O", 0.1868, 0.8316, 0.9618], ["Tm", 0.1817, 0.6286, 0.9304], ["O", 0.5723, 0.7441, 0.9047], ["O", 0.9789, 0.4934, 0.6574], ["O", 0.8494, 0.7846, 0.9048], ["Tm", 0.1321, 0.0398, 0.7546], ["O", 0.0452, 0.2755, 0.8462], ["O", 0.7817, 0.978, 0.8605], ["O", 0.3686, 0.8589, 0.9088], ["O", 0.6576, 0.6733, 0.7072], ["O", 0.1576, 0.0204, 0.9114], ["O", 0.6626, 0.8286, 0.9618], ["O", 0.4602, 0.5317, 0.8554], ["O", 0.648, 0.51, 0.9018], ["Zr", 0.6986, 0.1907, 0.6848], ["O", 0.7593, 0.1988, 0.8328], ["O", 0.5639, 0.0875, 0.7194], ["O", 0.6953, 0.0858, 0.9091], ["O", 0.3273, 0.156, 0.6591], ["Zr", 0.964, 0.7674, 0.8122], ["O", 0.5067, 0.5108, 0.9633], ["O", 0.193, 0.2134, 0.7192], ["O", 0.0121, 0.0122, 0.9626], ["O", 0.4929, 0.3289, 0.7132], ["Zr", 0.2441, 0.4089, 0.8675], ["O", 0.0818, 0.6182, 0.739], ["Tm", 0.9341, 0.1718, 0.8024], ["O", 0.7221, 0.9847, 0.7938], ["O", 0.7144, 0.3046, 0.7735], ["Tm", 0.2355, 0.7859, 0.8661], ["O", 0.8736, 0.3822, 0.8923], ["O", 0.8077, 0.7482, 0.8447], ["O", 0.1088, 0.8997, 0.8493], ["O", 0.6524, 0.3312, 0.9637], ["O", 0.8203, 0.6698, 0.9629], ["Zr", 0.5726, 0.0042, 0.821], ["Zr", 0.6507, 0.6426, 0.9343], ["Zr", 0.257, 0.0745, 0.8208], ["O", 0.5068, 0.8002, 0.7445], ["O", 0.0421, 0.0356, 0.8021], ["O", 0.9896, 0.6166, 0.8375], ["O", 0.986, 0.0024, 0.6597], ["O", 0.3345, 0.1824, 0.782], ["O", 0.6662, 0.8293, 0.6573], ["O", 0.3066, 0.2399, 0.8485], ["O", 0.8467, 0.1755, 0.6589], ["O", 0.8376, 0.5942, 0.7885], ["Tm", 0.3656, 0.0504, 0.9304], ["O", 0.9587, 0.9463, 0.7222], ["O", 0.1654, 0.818, 0.6601], ["Zr", 0.6205, 0.7461, 0.8596], ["O", 0.9831, 0.3978, 0.7919], ["O", 0.2199, 0.5718, 0.8831], ["Tm", 0.5134, 0.7753, 0.6951], ["O", 0.4989, 0.4797, 0.6597], ["Zr", 0.1566, 0.1983, 0.9334], ["Tm", 0.9886, 0.1696, 0.701], ["O", 0.3336, 0.6516, 0.6603], ["Tm", 0.1365, 0.5996, 0.69], ["Zr", 0.5618, 0.9022, 0.9303], ["Tm", 0.0113, 0.8307, 0.9382], ["Zr", 0.8168, 0.4219, 0.8113], ["Tm", 0.5024, 0.2048, 0.7525], ["O", 0.3106, 0.348, 0.9038], ["Tm", 0.2883, 0.8155, 0.7541], ["O", 0.3542, 0.6876, 0.9615], ["O", 0.4889, 0.8092, 0.8405], ["Tm", 0.3317, 0.9782, 0.6876], ["O", 0.8319, 0.1647, 0.9641], ["O", 0.6812, 0.4127, 0.8465], ["O", 0.1503, 0.8691, 0.7864], ["O", 0.9928, 0.4946, 0.9606], ["O", 0.5054, 0.0085, 0.9626], ["O", 0.0058, 0.1656, 0.901], ["Zr", 0.3318, 0.3112, 0.6863], ["O", 0.6563, 0.3225, 0.6577], ["Zr", 0.9377, 0.4036, 0.7464], ["Zr", 0.8278, 0.8418, 0.6883], ["O", 0.8946, 0.1778, 0.7499], ["Tm", 0.8586, 0.5824, 0.8788], ["Zr", 0.5031, 0.3482, 0.8735], ["Zr", 0.8565, 0.1947, 0.8749], ["O", 0.8305, 0.6745, 0.6602], ["O", 0.1725, 0.3198, 0.6601], ["O", 0.0573, 0.3895, 0.7117], ["O", 0.3242, 0.7943, 0.7068], ["O", 0.288, 0.0003, 0.7335], ["O", 0.1637, 0.3408, 0.9633], ["Tm", 0.684, 0.494, 0.6911], ["O", 0.7352, 0.9867, 0.7051], ["O", 0.5182, 0.013, 0.6595], ["O", 0.0672, 0.7101, 0.9027], ["O", 0.4986, 0.2001, 0.8986], ["Tm", 0.7894, 0.2973, 0.9372], ["O", 0.3884, 0.9998, 0.8376], ["Tm", 0.9734, 0.9624, 0.8751], ["O", 0.7838, 0.3726, 0.7118], ["O", 0.4934, 0.006, 0.7784], ["O", 0.3161, 0.1717, 0.9626]]}, "definitions": "The barrier for holes is the channel's valence edge less the insulator's, and that for electrons is the insulator's conduction edge less the channel's. By our own rule, the glass's valence edge passes over one filled level for every 20 anions, which in oxides usually puts it 0.2 to 0.7 eV under the highest, and with nitrogen can put it further. Its conduction edge passes over up to as many empty levels that are spread over fewer than ten atoms.", "run_times": ["r²SCAN and HSE06 on the channel's crystal in our DFT code (8 atoms): 8 s on 16 vCPUs (Intel Xeon).", "melt, quench and vibrations of the glass with PET-MAD, 6 runs (99 atoms): 1,670 to 2,918 s each on 4 vCPUs (AMD EPYC).", "r²SCAN relaxation of the glass in our DFT code, 6 runs (99 atoms): 183 to 758 s each on 16 vCPUs (Intel Xeon).", "levels of the glass in our DFT code, once with HSE06 and twice with dielectric-dependent PBE0, 6 runs (99 atoms): 247 to 426 s each on 16 vCPUs (Intel Xeon).", "melt and quench of the insulator on the channel with PET-MAD, 10 runs (268 atoms): 1,160 to 2,549 s each on 16 vCPUs (AMD EPYC).", "r²SCAN relaxation of the stack in our DFT code, 10 runs (364 atoms): 274 to 858 s each on 16 vCPUs (Intel Xeon)."]}